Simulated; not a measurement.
{"title": "A matched pair for the selective deposition of Ru: RuCp₂, with BuPO₃H₂ as the inhibitor, on Ru(0001) and on SiOCH", "precursor": "RuCp₂ [bis(cyclopentadienyl)ruthenium]", "inhibitor": "BuPO₃H₂ [butylphosphonic acid]", "co-reactant": "H₂ [hydrogen]", "series": ["Selective deposition: each precursor, after BuPO₃H₂ [butylphosphonic acid], on two surfaces. The first is bare Ru(0001), and the second is methylated amorphous SiO₂ (a model of SiOCH), with 2.8 Si–CH₃ and 1.4 OH per nm²", "Selective deposition: RuCp₂ [bis(cyclopentadienyl)ruthenium], after each inhibitor, on two surfaces. The first is bare Ru(0001), and the second is methylated amorphous SiO₂ (a model of SiOCH), with 2.8 Si–CH₃ and 1.4 OH per nm²"], "method": "Plane-wave PAW DFT, on periodic slabs. Learned potentials quenched any glass and proposed the poses and paths, and r²SCAN+rVV10 refined the lowest, so it gives the structures, bond lengths and charges. The other functionals' energies are single points on those structures, with hybrids only where the slab has a gap. A lower pose or path may exist, and only a few sorts of first reaction were searched. On a layer those were up to three sorts at what is left of the surface, and one attack on the inhibitor.", "known_errors": "Such calculations failed our test of whether they predict a measured selectivity. A kinetic rule, which we fixed beforehand, turned their energies into a call of growth on one surface, on the other, or with no selectivity. It was right for 22 of 50 published cases (44%), where always saying “no selectivity” is right for 25. Of the 25 selective cases it got 6 and had 3 backwards, and it called 9 of the other 25 selective. Where all the functionals agreed it was right for 19 of 38. On 24 further cases it got 11, as does that same guess. This tests the slabs, the energies and that rule together, and says nothing of any one energy's accuracy. The simpler comparisons of rates that are given here weren't tested themselves, and neither they nor the methods' agreement should be read as a forecast of whether or where a film grows. Each surface is one small, ideal patch, which is taken to stay as it is. A rate is that of the most reactive site that was found, however scarce, so a face with few such sites can seem as reactive as one with many. Steps, grain boundaries, dirt, later reactions, the precursor's decomposition in the gas and the growth of nuclei are left out, so a ratio of first steps' rates isn't a film's selectivity. This method's transition states missed our check against measurements: r²SCAN+rVV10 put 18 of 19, mostly of small molecules on silicon and metals, lower against the gas than experiments do, and was off by 0.38 eV on average (76% of their mean size, or 3.7 decades in a rate at 250 °C), and rev-vdW-DF2 by 0.30 eV (59%). A second check judged r²SCAN+rVV10's mean errors by pass marks that we fixed beforehand. Its measurements are mostly of small molecules, and its desorptions mostly of weakly bound ones, near 200 K. The 55 free-energy barriers to desorption from metals were 22% off, mostly too high, which passes, but is no better than guessing one value for all (rev-vdW-DF2 was 30% off, mostly too low, and misses). Without Au and Ag r²SCAN+rVV10's error is 32%, which would miss. The 31 on bare oxides and graphite were 18% off, which passes (rev-vdW-DF2 was 29% off, and misses). The 20 prefactors of desorption were 1.5 decades off, mostly too high, which only just passes, but is no better than guessing one value for all. The 16 free-energy barriers to a first reaction on metals were 26% off, mostly too low, which misses (rev-vdW-DF2 was 26% off, mostly too low, and misses). The 14 free-energy barriers to a layer's decomposition on metals were 51% off, mostly too high, which misses, and is no better than guessing one value for all (rev-vdW-DF2 was 50% off, and misses). The worst was four times too high, in a perfect layer that left its fragments no free site, and 3 more layers gave no value. The 10 chances that a precursor reacts at a collision were 4.2 decades off, too high in 8, which misses, and is no better than guessing one value for all (rev-vdW-DF2 was 4.0 decades off, too high in 8, and misses). About half of those references are our estimates from the dose that saturates a face, whereas the calculation is for its best site. The 12 chances that H₂ or CH₄ reacts at a collision with a metal were 1.6 decades off, too high in 12, which passes (rev-vdW-DF2 was 1.0 decades off, too high in 10, and passes). The 43 full layers' densities were 27% off, which misses. On metals the outcome was right for 42 of 43 molecules that react on heating, and 18 of 27 that leave whole, which misses. Another 5 of its slowest cases hadn't ended. No rate was checked for a precursor of Mo, Ru or Hf, on a native oxide, or for any precursor on a layer. The SiOCH slab may not be in its lowest form. ", "definitions": "Energies are electronic ones, in eV, with no zero-point term. A binding energy, a top and a reaction energy count from the surface and the molecule apart, and are negative where they lie lower. A reaction's top is its highest saddle, or what stands in for one, and its products may lie higher still. Its barrier is that top above the whole molecule's bound state, as it's given. No barrier was searched between that state and the gas or a path's start, so the desorption barrier is taken as the binding's size. A reaction's values are those of the site where its path was followed, and its product may lie lower at another. A table of the fastest reaction's rates takes each method's own fastest at each temperature. But on a layer each reaction's way in from the gas was followed too, and gives the top where it's the harder step. A layer's loss counts from the intact layer, with any co-reactant apart. It's that of one of the better-held molecules, so a weaker one may go sooner, and the last ones later. A method that has no value for it is given r²SCAN+rVV10's in the fates. Those and the uptakes are a freshly dosed layer's, before any co-reactant. A star marks what is bound to the surface, and ·H a molecule or ligand that has taken up a hydrogen.", "rates": {"about": "Rates are by transition-state theory, from each named method's energies on r²SCAN+rVV10's structures, with a value for each temperature. The spread is the range of the methods' logarithms. rev-vdW-DF2 and optB88-vdW are close kin, so their agreement shows little. Gases are ideal, with their translation, rigid rotation, symmetry number and spin. Calculated vibrations are r²SCAN+rVV10's harmonic ones, of the whole molecule and of the surface's light atoms that it engages. A small imaginary one counts as real, and any under 50 cm⁻¹ is raised to that. Estimated vibrations come from a rule of ours, which turns a gas's rigid motions into soft vibrations and is fitted to calculated ones, so their prefactors are only typical ones. On 919 calculated states, most of them outside that fit, it misses the free energy's thermal part by 12% on average (about 13-fold in a rate at 280 °C), and by far more with bulky ligands, so it's shifted to match a like calculated state where there is one. For a bulky precursor that is bonded or reacting on an insulator's layer, that shift instead comes from fits of ours to how tightly its structure is held, made on about 4,000 calculated states. With each face left out in turn, they miss those states' thermal part by 5% on average (about threefold in a rate at 250 °C). They're less sure in the most crowded states, and at a top that is no saddle. On a conductor's layer the same fits are used, and are less sure, since they were made on insulators. They're corrected there by half of their mean miss on the clean face, for that precursor or else for others. Every site is taken to cover 0.2 nm², to match the calculated one, to ignore its neighbours and to trap each molecule that strikes it while it's empty. Desorption follows from that by detailed balance. “At once” marks a constant over kT/h, about 10¹³ s⁻¹, where this theory fails and no spread is given. A reaction's rate is how fast an unreacted site is converted for good, if that were its only reaction. A product can fall back until its by-product leaves, or until a further step uses it up, which is assumed to take a second. Only the time that a site spends unreacted is counted, so a rate can exceed that step's. A layer's group that leaves as a molecule counts as lost only once it's in the gas. An H atom that splits off an arriving molecule on a metal is assumed not to return. The rate includes the wait for a molecule, so it can't exceed the collisions, and methods that all reach that limit may still differ on the barrier. Tunnelling, other conformers and a weakly bound molecule's free gliding are left out, so the spread isn't the whole error. These are single steps on an ideal face, and not rates of growth.", "celsius": [150, 250, 350], "pressures_Pa": {"precursor": 10, "inhibitor": 100, "co-reactant": 100}}, "surfaces": {"Ru(0001)": {"is": "bare Ru(0001)", "work_function_eV": {"r²SCAN+rVV10": 5.15}}, "SiOCH": {"is": "methylated amorphous SiO₂ (a model of SiOCH), with 2.8 Si–CH₃ and 1.4 OH per nm²", "note": "This is one patch of 1.5 nm² of one glass, whose sites differ from each other and from other patches'. It has strained small rings, and hollows about 5 Å deep. Its methyls are all on top, where a real low-k film also has them inside, and often pores.", "slab's_band_edges_from_the_vacuum_eV": {"r²SCAN+rVV10": {"highest_filled": -7.73, "lowest_empty": -1.43}, "HSE06-D3(BJ)": {"highest_filled": -8.57, "lowest_empty": -1.24}}}}, "precursor_on_the_clean_surfaces": {"Ru(0001)": {"cell": "1.01 nm², 64 atoms before the gas, 3×3 k-points and 510 eV", "doubts": ["Some of these results are doubtful; see the notes after them."], "whole_molecule": {"shortest_distances_Å": {"its Ru to the face's Ru": 2.47, "its C to the face's Ru": 2.13}, "its_most_stretched_bond": "Ru–C, by 111%", "bader_charge_of_the_bound_molecule_e": -0.47, "binding_energy_eV": {"r²SCAN+rVV10": -2.71, "rev-vdW-DF2": -2.33, "optB88-vdW": -2.21, "spread": "0.50 eV (18%)"}, "vibrations": "calculated"}, "fastest_reaction_by_r²SCAN+rVV10_at_250_C": {"equation": "RuCp₂ → C₁₀H₉Ru* + H*, by C–H scission", "doubts": ["Some of these results are doubtful; see the notes after them."], "sort": "scission of one of its C–H bonds", "lengths_at_its_top_Å": {"C–H, parting": 1.55}, "bader_charge_of_the_gas's_atoms_at_its_end_e": -0.76, "vibrations": "calculated", "log10_prefactor_per_second_at_250_C": 12.5, "notes_on_the_results": {"doubts": ["By r²SCAN+rVV10 at 250 °C its H could return within a second, so its rate holds only if that H is carried off."]}}, "notes_on_the_results": {"doubts": ["The bound molecule comes within 2.9 Å of its periodic image, so its energy includes that contact.", "The bound molecule has a bond far longer than in the gas (Ru–C, by 111%), so it's only loosely called whole. Its binding, and the barriers that count from it, are those of a molecule that has already opened or partly come apart."]}}}, "inhibitor_on_the_clean_surfaces": {"Ru(0001)": {"cell": "1.01 nm², 64 atoms before the gas, 3×3 k-points and 540 eV", "whole_molecule": {"shortest_distances_Å": {"its O to the face's Ru": 2.14}, "bader_charge_of_the_bound_molecule_e": -0.06, "binding_energy_eV": {"r²SCAN+rVV10": -1.78, "rev-vdW-DF2": -1.46, "optB88-vdW": -1.57, "spread": "0.32 eV (18%)"}, "vibrations": "calculated", "desorption": {"log10_prefactor_per_second_at_250_C": 18.9, "log10_rate_constant_per_second": {"r²SCAN+rVV10": [-2.1, 2.0, 4.7], "rev-vdW-DF2": [1.8, 5.1, 7.3], "optB88-vdW": [0.4, 4.0, 6.4], "spread": [3.9, 3.1, 2.6]}}}, "fastest_reaction_by_r²SCAN+rVV10_at_250_C": {"equation": "BuPO₃H₂ → O₂P(OH)Bu* + H*, by O–H scission", "sort": "scission of its O–H bond", "lengths_at_its_top_Å": {"O–H, parting": 1.25}, "bader_charge_of_the_gas's_atoms_at_its_end_e": -0.94, "vibrations": "calculated", "log10_prefactor_per_second_at_250_C": 12.6}, "other_reactions": [{"equation": "BuPO₃H₂ → C₄H₁₀O₃P* + H*, by C–H scission", "doubts": ["Some of these results are doubtful; see the notes after them."], "notes_on_the_results": {"doubts": ["On its path the molecule comes near its periodic image, so the values include that contact.", "Its reaction energy is that of a lower form of the product, to which no way was calculated."]}}]}, "SiOCH": {"whole_molecule": {"shortest_distances_Å": {"its O to the face's H": 1.67, "its H to the face's O": 1.85}, "bader_charge_of_the_bound_molecule_e": 0.0, "binding_energy_eV": {"r²SCAN+rVV10": -1.29, "rev-vdW-DF2": -1.19, "optB88-vdW": -1.42, "HSE06-D3(BJ)": -1.35, "ωB97M-V": -1.29, "spread": "0.23 eV (18%)"}, "vibrations": "calculated", "desorption": {"log10_prefactor_per_second_at_250_C": 19.5, "log10_rate_constant_per_second": {"r²SCAN+rVV10": [5.1, 7.9, 9.7], "rev-vdW-DF2": [6.4, 8.9, 10.6], "optB88-vdW": [3.6, 6.6, 8.7], "HSE06-D3(BJ)": [4.4, 7.3, 9.3], "ωB97M-V": [5.1, 7.9, 9.7], "spread": [2.8, 2.3, 1.9]}}}, "fastest_reaction_by_r²SCAN+rVV10_at_250_C": {"equation": "OH* + BuPO₃H₂ → O₂P(OH)Bu* + H₂O", "sort": "condensation of its O–H with the face's O–H group", "lengths_at_its_top_Å": {"O–H, parting": 1.62, "Si–O, parting": 2.16, "H–O, forming": 1.0, "Si–O, forming": 1.68}, "reaction_energy_with_the_by_product_in_the_gas_eV": {"r²SCAN+rVV10": -0.32, "rev-vdW-DF2": -0.29, "optB88-vdW": -0.45, "HSE06-D3(BJ)": -0.42, "ωB97M-V": -0.37, "spread": "0.16 eV (50%)"}, "the_same_with_the_product_settled_to_a_lower_form_which_the_rates_do_not_use_eV": {"r²SCAN+rVV10": -0.58, "rev-vdW-DF2": -0.48, "optB88-vdW": -0.74, "HSE06-D3(BJ)": -0.67, "ωB97M-V": -0.69, "spread": "0.26 eV (45%)"}, "desorption_barrier_of_the_by_product_eV": {"r²SCAN+rVV10": 0.53, "rev-vdW-DF2": 0.46, "optB88-vdW": 0.53, "HSE06-D3(BJ)": 0.48, "ωB97M-V": 0.5, "spread": "0.07 eV (13%)"}, "vibrations": "calculated", "log10_prefactor_per_second_at_250_C": 11.7}, "other_reactions": [{"equation": "BuPO₃H₂ → O₂P(OH)Bu* + H*, by O–H scission, opening one of the face's Si–O bonds", "notes_on_the_results": {"doubts": ["At 250 °C its product mostly falls back.", "A path with a saddle 0.29 eV lower was passed over, for its poorer product or its other stages."]}}]}}, "inhibitor_layers": {"Ru(0001)": {"form": "a layer of PC₄H₁₀O₃ from BuPO₃H₂, held by O–Ru bonds (BuPO₃H₂ → PC₄H₁₀O₃* + ½ H₂)", "molecules_in_the_cell": 9, "molecules_per_nm2": 5.7, "height_Å": 8.9, "bonds_to_the_face": {"O–Ru": {"for_each_molecule": 2.3, "mean_Å": 2.16}}, "share_of_the_face_hidden_from_above": 1.0, "widest_opening_from_above_Å": 0.0, "widest_opening_with_one_missing_Å": 2.2, "energy_of_adding_the_first_eV": {"r²SCAN+rVV10": -2.27, "rev-vdW-DF2": -1.89, "optB88-vdW": -2.03, "spread": "0.38 eV (17%)"}, "loss_by_heat": {"equation": "2 PC₄H₁₀O₃* → P₂C₈H₁₈O₅* + H₂O*", "doubts": ["An acid's layer on a metal may also decompose by C–H scission, which wasn't searched, and so may go far sooner than this.", "Some of these results are doubtful; see the notes after them."], "vibrations": "calculated and estimated", "notes_on_the_results": {"doubts": ["By r²SCAN+rVV10 at 250 °C its product mostly falls back, so its rate of crossing is an upper limit on its decomposing by this path.", "Bonds other than its own changed too, and the energies include that.", "In 2 PC₄H₁₀O₃* → P₂C₈H₁₈O₅* + H₂O* nothing was followed to the gas. Its products lie where the path ended, which may be far above their lowest places. So the molecule may decompose nearly as fast as it crosses that top."]}}}, "SiOCH": {"form": "a layer of PC₄H₁₀O₃ from BuPO₃H₂, held by O–Si bonds, in place of some of the face's OH (BuPO₃H₂ + OH* → PC₄H₁₀O₃* + H₂O)", "doubts": ["Some of these results are doubtful; see the notes after them."], "molecules_in_the_cell": 1, "molecules_per_nm2": 0.7, "height_Å": 2.3, "bonds_to_the_face": {"O–Si": {"for_each_molecule": 1.0, "mean_Å": 1.64}}, "share_of_the_face_hidden_from_above": 0.27, "widest_opening_from_above_Å": 8.3, "face's_protons_left_in_the_cell": {"O–H": 1}, "energy_of_adding_the_first_eV": {"r²SCAN+rVV10": -0.58, "rev-vdW-DF2": -0.48, "optB88-vdW": -0.73, "HSE06-D3(BJ)": -0.67, "ωB97M-V": -0.69, "spread": "0.25 eV (43%)"}, "loss_by_H₂": {"equation": "C₄H₁₀O₃P* + H₂ → BuPO₃H₂ + H*", "reaction_energy_with_the_by_product_in_the_gas_eV": {"r²SCAN+rVV10": 1.68, "rev-vdW-DF2": 1.48, "optB88-vdW": 1.78, "HSE06-D3(BJ)": 1.64, "ωB97M-V": 1.73, "spread": "0.30 eV (18%)"}, "vibrations": "calculated", "log10_rate_per_molecule_per_second": {"r²SCAN+rVV10": [-16.1, -12.4, -9.9], "rev-vdW-DF2": [-15.3, -11.8, -9.4], "optB88-vdW": [-17.2, -13.3, -10.7], "HSE06-D3(BJ)": [-16.0, -12.4, -9.9], "ωB97M-V": [-18.9, -14.7, -11.9], "spread": [3.6, 2.9, 2.5]}}, "notes_on_the_results": {"doubts": ["The layer that we call full hides 27% of the face, not counting the face's own groups, and has an opening 8.3 Å wide. Molecules in another form might fill that."]}}}, "precursor_on_a_full_layer": {"Ru(0001)": {"whole_molecule": {"shortest_distances_Å": {"its H to an inhibitor's H": 2.16}, "height_of_its_Ru_above_the_undisturbed_layer's_highest_heavy_atom_Å": 2.2, "bader_charge_of_the_bound_molecule_e": 0.01, "binding_energy_eV": {"r²SCAN+rVV10": -0.56, "rev-vdW-DF2": -0.49, "optB88-vdW": -0.72, "spread": "0.23 eV (41%)"}, "vibrations": "estimated", "desorption": {"log10_prefactor_per_second_at_250_C": 16.3, "log10_rate_constant_per_second": {"r²SCAN+rVV10": [9.6, 10.9, 11.8], "rev-vdW-DF2": [10.4, 11.6, 12.3], "optB88-vdW": [7.8, 9.4, 10.5], "spread": [2.6, 2.2, 1.8]}}}, "notes_on_the_results": {"doubts": ["The search met a form of the layer that lies 0.36 eV below the one that it was given, and its energies count from that."]}}, "SiOCH": {"whole_molecule": {"shortest_distances_Å": {"its C to an inhibitor's H": 2.2}, "height_of_its_Ru_above_the_undisturbed_layer's_highest_heavy_atom_Å": 1.0, "bader_charge_of_the_bound_molecule_e": 0.03, "binding_energy_eV": {"r²SCAN+rVV10": -0.77, "rev-vdW-DF2": -0.67, "optB88-vdW": -0.93, "HSE06-D3(BJ)": -0.85, "ωB97M-V": -0.82, "spread": "0.26 eV (34%)"}, "vibrations": "estimated", "desorption": {"log10_prefactor_per_second_at_250_C": 16.3, "log10_rate_constant_per_second": {"r²SCAN+rVV10": [8.5, 10.0, 11.0], "rev-vdW-DF2": [9.7, 11.0, 11.8], "optB88-vdW": [6.6, 8.4, 9.7], "HSE06-D3(BJ)": [7.5, 9.2, 10.3], "ωB97M-V": [7.8, 9.5, 10.5], "spread": [3.1, 2.6, 2.1]}}}, "fastest_reaction_by_r²SCAN+rVV10_at_250_C": {"equation": "[C₄H₉O₃P]H* + RuCp₂ → [C₄H₉O₃P]Ru(C₅H₅)* + CpH, where the inhibitor's group is in square brackets", "sort": "an attack at the inhibitor's own O–H, with the precursor bonding to that group's free O", "lengths_at_its_top_Å": {"O–H, parting": 1.21, "H–C, forming": 1.38, "Ru–O, forming": 2.21}, "reaction_energy_with_the_by_product_in_the_gas_eV": {"r²SCAN+rVV10": 1.77, "rev-vdW-DF2": 1.75, "optB88-vdW": 1.49, "HSE06-D3(BJ)": 1.77, "ωB97M-V": 1.78, "spread": "0.29 eV (16%)"}, "desorption_barrier_of_the_by_product_eV": {"r²SCAN+rVV10": 1.28, "rev-vdW-DF2": 1.31, "optB88-vdW": 1.31, "HSE06-D3(BJ)": 1.13, "ωB97M-V": 1.03, "spread": "0.28 eV (22%)"}, "vibrations": "estimated", "log10_prefactor_per_second_at_250_C": 12.0}, "other_reactions": [{"equation": "O–H* + RuCp₂ → O–Ru(C₅H₅)* + CpH", "r²SCAN+rVV10": {"reaction_energy_with_the_by_product_in_the_gas_eV": 2.62}}]}}, "precursor_on_a_layer_with_one_molecule_missing": {"Ru(0001)": {"whole_molecule": {"shortest_distances_Å": {"its C to an inhibitor's H": 2.62}, "height_of_its_Ru_above_the_undisturbed_layer's_highest_heavy_atom_Å": 2.0, "bader_charge_of_the_bound_molecule_e": 0.02, "binding_energy_eV": {"r²SCAN+rVV10": -0.53, "rev-vdW-DF2": -0.44, "optB88-vdW": -0.65, "spread": "0.21 eV (40%)"}, "vibrations": "estimated", "desorption": {"log10_prefactor_per_second_at_250_C": 16.3, "log10_rate_constant_per_second": {"r²SCAN+rVV10": [11.3, 12.3, 12.9], "rev-vdW-DF2": [12.4, "at once", "at once"], "optB88-vdW": [9.8, 11.1, 11.9], "spread": [2.6, null, null]}}}, "fastest_reaction_by_r²SCAN+rVV10_at_250_C": {"equation": "RuCp₂ → C₁₀H₉Ru* + H*, by C–H scission", "doubts": ["Some of these results are doubtful; see the notes after them."], "sort": "scission of one of its C–H bonds", "lengths_at_its_top_Å": {"C–H, parting": 1.64}, "reaction_energy_eV": {"r²SCAN+rVV10": 1.19, "rev-vdW-DF2": 1.39, "optB88-vdW": 1.09, "spread": "0.30 eV (25%)"}, "vibrations": "estimated", "log10_prefactor_per_second_at_250_C": 10.2, "notes_on_the_results": {"doubts": ["By r²SCAN+rVV10 at 250 °C its H could return within a second, so its rate holds only if that H is carried off.", "Its saddle wasn't followed down to the reactants and the products.", "The search met a form of the layer that lies 0.59 eV below the one that it was given, and its energies count from that.", "Other bonds changed too, or an inhibitor was pushed up, and the energies include that."]}}, "notes_on_the_results": {"doubts": ["The search met a form of the layer that lies 0.59 eV below the one that it was given, and its energies count from that."]}}, "SiOCH": "The cell holds one molecule, so this is the clean surface."}, "comparison": {"about": "These are calculated steps on ideal slabs, and no forecast of whether or where a film grows, even where the methods agree. A rule that we built on such steps called 22 of 50 published cases of selective deposition rightly (44%), where always saying “no selectivity” gets 25. What follows comes from the same states as the rates above. The precursor's uptake is how often an empty site gains it for at least a second. Where the bound molecule stays that long, every collision is assumed to count, less any that a calculated saddle before that state turns back. Otherwise it's the collisions times the chance of its likeliest reaction that leaves its central atom there. It has a range where a product can fall back or carry that atom off, or where the whole molecule, if it ignored its neighbours, would fill most sites but leaves within a second, as the further step that uses that state up takes a second or no time. Where r²SCAN+rVV10 has a by-product leave within that second, its calculated exit is the further step, and gives no range. By our own criterion the inhibitor stays where a lone molecule takes the layer's form within 100 s at 100 Pa, and then can't return to the gas within a second. A form that loses an H to a metal, or an acidic one to a bare metallic nitride's N or a metal's adsorbed O (whose hop to the metal is assumed), stays instead unless it's over 0.2 eV uphill in free energy, with that H adsorbed or gone as H₂ at 0.1 Pa, and always where we lack the H's energy. The layer is then taken to be complete, unless heat removes one of its molecules, or takes one over the top of a scission on a metal (other than a β hydrogen's), within a second, which may only thin it, and the precursor then has no rate. Nor has it where a form that wouldn't last crosses such a top, or loses one of two fragments other than H, sooner than it returns to the gas. Otherwise, where no form stays the surface is taken to be clean, though a few molecules may still break there, and where only another form does, whose layer wasn't calculated, the precursor has no rate. A layer is full by our own cut-off on what a further molecule gains, and a missing molecule's site is as it was before the inhibitor came. Further bonds, cross-links and reactions of a molecule's leftover ligands are left out, and only a few sorts of loss were searched. A form that has given off a by-product is assumed not to return, though on a hydroxylated oxide it might, by taking a neighbouring OH's proton.", "the_inhibitor's_fate": {"Ru(0001)": {"note": "These leave out a possible way of decomposing, which wasn't searched.", "rev-vdW-DF2": ["stays", "stays", "thins or decomposes"], "optB88-vdW": ["stays", "stays", "thins or decomposes"]}, "SiOCH": {"note": "These leave out its decomposition, which has no calculated rate.", "r²SCAN+rVV10": ["stays", "stays", "stays"], "rev-vdW-DF2": ["stays", "stays", "stays"], "optB88-vdW": ["stays", "stays", "stays"], "HSE06-D3(BJ)": ["stays", "stays", "stays"], "ωB97M-V": ["stays", "stays", "stays"]}}, "log10_of_the_precursor's_uptake_on_Ru(0001)_over_that_on_SiOCH": {"without the inhibitor": {"r²SCAN+rVV10": [23.9, 19.2, 16.1], "rev-vdW-DF2": [22.7, 18.3, 15.5], "optB88-vdW": [19.1, 15.3, 12.9], "spread": [4.8, 3.9, 3.2]}}, "at_250_C": {"the inhibitor": "By r²SCAN+rVV10, on Ru(0001) the inhibitor stays, and on SiOCH it stays. On Ru(0001) the layer may decompose far sooner than calculated, by a scission that wasn't searched. On Ru(0001) no rate is given for the layer's loss by H₂. On SiOCH the layer that we call full hides only 27% of the face, not counting any groups of the face's own. On SiOCH no rate is given for the layer's loss by heat. The film's own surface is like Ru(0001), so in this model further doses of the inhibitor would fare on the film as they do there.", "without the inhibitor": "By r²SCAN+rVV10, on Ru(0001) the precursor binds by 2.7 eV and stays, and is assumed to be taken up at every collision, which is an upper limit, as any barrier on its way in is left out. On Ru(0001) its bound state already has a bond far longer than in the gas, and so is partly reacted. On SiOCH the precursor is taken up by reacting (O–H* + RuCp₂ → O–Ru(C₅H₅)* + CpH), at under 10^-10 s⁻¹. On SiOCH that reaction may have an easier way than the one that is given, so the rate may be too low. Its calculated uptake is at least tenfold faster on Ru(0001) by all 3 methods."}}}